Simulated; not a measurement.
{"material": "Ru(0001) on NiGe(011) (MnP structure)", "family": "metal films on ceramics with which they would react", "design": {"metal": "Ru(0001)", "substrate": "NiGe(011)"}, "interface": "Ru(0001) on NiGe(011) (MnP structure)", "metal_structure": "hcp", "model": "A clean film on a clean face, at 0 K. It is strained to a common cell with at least six of its atoms to a layer, and never to a smaller one or a multiple of that, even where the two lattices match, so it usually meets the face at many different sites. The work of adhesion is the work to part them, or twice the metal's surface energy if that is less. The contact angle follows from it by the Young–Dupré equation.", "method": "r²SCAN+rVV10 with PAW at 450 eV, in the DFT code. The learned potential PET-MAD searched for the face's reconstruction and the film's placing, and DFT relaxed the lowest that it found, with the ceramic's lower half held and the film's outer layers rigid. There is no dipole correction. Each material's crystal and surface energy, and an insulator's band edges, were calculated once beforehand, and aren't among this design's timed runs.", "check_against_measurements": {"summary": "This method failed its check. On 45 pairs that would react, changes in the work of adhesion were 1.3 J/m² from those of liquid drops, mostly read at second hand, where 0.45 was allowed and predicting none gives 0.94. Under half of the large changes had the right sign. The drops' works were divided by 0.78, for temperature. A real drop lies on the products of its reaction, while this film lies on the unreacted crystal. The angle was not scored, and the height and any barrier are unchecked.", "properties": {}}, "known_limit": "The work to part is the strained film's, while the metal's surface energy is the unstrained one. The contact angle, the cap on the work of adhesion and any interface energy therefore mix the two, and may be biased where the strain changes the film's area by over 5%, as it does in this cell. The size of that bias wasn't calculated.", "work_of_adhesion_J_per_m2": 3.21, "work_to_part_J_per_m2": 3.21, "work_to_part_before_sides_relax_J_per_m2": 3.67, "work_to_part_by_PET_MAD_J_per_m2": 2.43, "given_back_as_sides_relax_J_per_m2": {"film": 0.11, "ceramic": 0.35}, "contact_angle_degrees": 91, "metal_surface_energy_J_per_m2": 3.24, "ceramic_surface_energy_mean_of_both_faces_J_per_m2": 1.6, "first_layer_above_highest_ceramic_atom_angstrom": 1.94, "first_layer_to_nearest_ceramic_atom": {"Ru–Ge": {"least_angstrom": 2.33, "mean_angstrom": 2.65, "film_atoms": 12, "film_atoms_near_the_least": 9, "near_means_within_angstrom": 0.35}, "Ru–Ni": {"least_angstrom": 2.7, "mean_angstrom": 2.86, "film_atoms": 12, "film_atoms_near_the_least": 12, "near_means_within_angstrom": 0.35}}, "in_the_top_angstrom_of_a_cell_of_the_bare_face": "2 Ge and 2 Ni", "area_angstrom2": 71.3, "film_principal_strains": [-0.0168, -0.0398], "angle_as_laid_between_film_shortest_in_plane_bond_and_face_shortest_repeat_degrees": 0.0, "k_mesh": [5, 2, 1], "crystals": ["NiGe is indexed in Pnma, with a = 5.301 Å, b = 3.433 Å, c = 5.782 Å, as DFT relaxed it. It started from the Crystallography Open Database's entry 9008935, which PET-MAD relaxed first."], "structure_relaxed_by_PET_MAD": {"cell_angstrom": [[5.301, 0.0, 0.0], [0.0, 13.449, 0.0], [0.0, 0.0, 27.062]], "elements": ["Ge", "Ge", "Ge", "Ge", "Ni", "Ni", "Ni", "Ni", "Ni", "Ni", "Ni", "Ni", "Ge", "Ge", "Ge", "Ge", "Ge", "Ge", "Ge", "Ge", "Ni", "Ni", "Ni", "Ni", "Ni", "Ni", "Ni", "Ni", "Ge", "Ge", "Ge", "Ge", "Ge", "Ge", "Ge", "Ge", "Ni", "Ni", "Ni", "Ni", "Ni", "Ni", "Ni", "Ni", "Ge", "Ge", "Ge", "Ge", "Ru", "Ru", "Ru", "Ru", "Ru", "Ru", "Ru", "Ru", "Ru", "Ru", "Ru", "Ru", "Ru", "Ru", "Ru", "Ru", "Ru", "Ru", "Ru", "Ru", "Ru", "Ru", "Ru", "Ru", "Ru", "Ru", "Ru", "Ru", "Ru", "Ru", "Ru", "Ru", "Ru", "Ru", "Ru", "Ru", "Ru", "Ru", "Ru", "Ru", "Ru", "Ru", "Ru", "Ru", "Ru", "Ru", "Ru", "Ru"], "positions_angstrom": [[4.358, 6.198, 5.501], [4.358, 12.922, 5.501], [3.594, 2.836, 5.5], [3.594, 9.56, 5.5], [5.272, 1.479, 6.398], [5.272, 8.204, 6.398], [2.68, 4.841, 6.398], [2.68, 11.566, 6.398], [5.226, 4.187, 6.594], [5.226, 10.911, 6.594], [2.724, 0.824, 6.593], [2.724, 7.549, 6.593], [1.0, 6.178, 7.316], [1.0, 12.902, 7.316], [1.65, 2.815, 7.316], [1.65, 9.54, 7.316], [4.265, 1.02, 8.42], [4.265, 7.744, 8.42], [3.685, 4.382, 8.421], [3.685, 11.106, 8.421], [0.029, 2.991, 9.187], [0.029, 9.715, 9.187], [2.622, 6.353, 9.187], [2.622, 13.078, 9.187], [5.31, 5.798, 9.49], [5.289, 12.536, 9.535], [2.669, 2.447, 9.533], [2.658, 9.192, 9.51], [1.059, 1.035, 10.422], [1.016, 7.776, 10.303], [1.598, 4.385, 10.388], [1.587, 11.127, 10.453], [4.323, 2.725, 11.352], [4.24, 9.534, 11.322], [3.708, 6.057, 11.257], [3.707, 12.834, 11.384], [0.051, 4.74, 12.303], [-0.035, 11.403, 12.37], [2.672, 1.375, 12.299], [2.627, 8.101, 12.055], [-0.066, 0.792, 12.581], [-0.1, 7.374, 12.391], [2.807, 4.148, 12.428], [2.664, 10.796, 12.622], [1.064, 2.829, 13.17], [0.861, 9.312, 13.092], [1.81, 6.212, 13.031], [1.663, 12.851, 13.127], [3.989, 1.282, 15.08], [6.652, 1.272, 15.065], [5.201, 3.605, 15.172], [3.979, 5.785, 14.446], [8.006, 3.542, 15.112], [6.617, 5.72, 15.264], [5.319, 7.945, 15.119], [4.038, 10.239, 15.085], [7.992, 7.977, 15.092], [6.727, 10.273, 15.186], [5.3, 12.482, 15.068], [8.048, 12.453, 15.227], [5.329, 0.538, 17.206], [7.99, 0.548, 17.247], [6.645, 2.781, 17.221], [5.301, 5.02, 17.336], [3.99, 2.769, 17.245], [8.012, 5.013, 17.27], [6.667, 7.267, 17.237], [5.342, 9.49, 17.232], [3.999, 7.23, 17.222], [8.02, 9.495, 17.224], [6.654, 11.76, 17.27], [4.048, 11.72, 17.286], [4.012, 1.267, 19.434], [6.663, 1.267, 19.434], [5.338, 3.508, 19.434], [4.012, 5.75, 19.434], [7.988, 3.508, 19.434], [6.663, 5.75, 19.434], [5.338, 7.991, 19.434], [4.012, 10.233, 19.434], [7.988, 7.991, 19.434], [6.663, 10.233, 19.434], [5.338, 12.474, 19.434], [7.988, 12.474, 19.434], [5.338, 0.52, 21.562], [7.988, 0.52, 21.562], [6.663, 2.761, 21.562], [5.338, 5.003, 21.562], [4.012, 2.761, 21.562], [7.988, 5.003, 21.562], [6.663, 7.244, 21.562], [5.338, 9.486, 21.562], [4.012, 7.244, 21.562], [7.988, 9.486, 21.562], [6.663, 11.727, 21.562], [4.012, 11.727, 21.562]]}, "structure_relaxed_by_DFT": {"cell_angstrom": [[5.301, 0.0, 0.0], [0.0, 13.449, 0.0], [0.0, 0.0, 27.062]], "elements": ["Ge", "Ge", "Ge", "Ge", "Ni", "Ni", "Ni", "Ni", "Ni", "Ni", "Ni", "Ni", "Ge", "Ge", "Ge", "Ge", "Ge", "Ge", "Ge", "Ge", "Ni", "Ni", "Ni", "Ni", "Ni", "Ni", "Ni", "Ni", "Ge", "Ge", "Ge", "Ge", "Ge", "Ge", "Ge", "Ge", "Ni", "Ni", "Ni", "Ni", "Ni", "Ni", "Ni", "Ni", "Ge", "Ge", "Ge", "Ge", "Ru", "Ru", "Ru", "Ru", "Ru", "Ru", "Ru", "Ru", "Ru", "Ru", "Ru", "Ru", "Ru", "Ru", "Ru", "Ru", "Ru", "Ru", "Ru", "Ru", "Ru", "Ru", "Ru", "Ru", "Ru", "Ru", "Ru", "Ru", "Ru", "Ru", "Ru", "Ru", "Ru", "Ru", "Ru", "Ru", "Ru", "Ru", "Ru", "Ru", "Ru", "Ru", "Ru", "Ru", "Ru", "Ru", "Ru", "Ru"], "positions_angstrom": [[4.358, 6.198, 5.501], [4.358, 12.922, 5.501], [3.594, 2.836, 5.5], [3.594, 9.56, 5.5], [5.272, 1.479, 6.398], [5.272, 8.204, 6.398], [2.68, 4.841, 6.398], [2.68, 11.566, 6.398], [5.226, 4.187, 6.594], [5.226, 10.911, 6.594], [2.724, 0.824, 6.593], [2.724, 7.549, 6.593], [1.0, 6.178, 7.316], [1.0, 12.902, 7.316], [1.65, 2.815, 7.316], [1.65, 9.54, 7.316], [4.265, 1.02, 8.42], [4.265, 7.744, 8.42], [3.685, 4.382, 8.421], [3.685, 11.106, 8.421], [0.029, 2.991, 9.187], [0.029, 9.715, 9.187], [2.622, 6.353, 9.187], [2.622, 13.078, 9.187], [5.312, 5.785, 9.46], [5.289, 12.53, 9.507], [2.667, 2.443, 9.529], [2.666, 9.19, 9.5], [1.051, 1.026, 10.405], [1.012, 7.767, 10.257], [1.58, 4.38, 10.409], [1.583, 11.118, 10.447], [4.322, 2.746, 11.369], [4.28, 9.504, 11.315], [3.729, 5.97, 11.245], [3.701, 12.778, 11.377], [0.02, 4.762, 12.569], [-0.067, 11.334, 12.445], [2.683, 1.348, 12.287], [2.669, 8.072, 11.953], [-0.112, 0.743, 12.557], [-0.077, 7.322, 12.302], [2.781, 4.123, 12.448], [2.662, 10.759, 12.62], [1.032, 2.754, 13.102], [0.927, 9.201, 13.03], [1.92, 6.248, 13.03], [1.63, 12.82, 13.052], [3.902, 1.18, 14.979], [6.564, 1.15, 15.019], [5.15, 3.463, 15.095], [3.877, 5.661, 14.92], [7.898, 3.408, 15.045], [6.486, 5.628, 15.149], [5.209, 7.911, 15.016], [3.939, 10.151, 14.992], [7.9, 7.919, 14.986], [6.597, 10.2, 15.127], [5.208, 12.406, 15.01], [7.946, 12.362, 15.142], [5.223, 0.459, 17.147], [7.895, 0.462, 17.164], [6.543, 2.691, 17.163], [5.192, 4.936, 17.223], [3.885, 2.681, 17.174], [7.882, 4.931, 17.144], [6.552, 7.184, 17.142], [5.236, 9.408, 17.168], [3.901, 7.172, 17.142], [7.911, 9.418, 17.153], [6.556, 11.681, 17.197], [3.943, 11.643, 17.191], [3.906, 1.19, 19.318], [6.556, 1.19, 19.318], [5.231, 3.431, 19.318], [3.906, 5.673, 19.318], [7.881, 3.431, 19.318], [6.556, 5.673, 19.318], [5.231, 7.914, 19.318], [3.906, 10.156, 19.318], [7.881, 7.914, 19.318], [6.556, 10.156, 19.318], [5.231, 12.397, 19.318], [7.881, 12.397, 19.318], [5.231, 0.442, 21.446], [7.881, 0.442, 21.446], [6.556, 2.684, 21.446], [5.231, 4.926, 21.446], [3.906, 2.684, 21.446], [7.881, 4.926, 21.446], [6.556, 7.167, 21.446], [5.231, 9.408, 21.446], [3.906, 7.167, 21.446], [7.881, 9.408, 21.446], [6.556, 11.65, 21.446], [3.906, 11.65, 21.446]]}, "notes_on_the_results": {"warnings": ["By PET-MAD's energies of known phases, these two would react, by 0.06 eV an atom. This is their contact before any new phase has grown."]}, "run_times": ["search of a film's placings with PET-MAD (96 atoms): 74 s on 16 vCPUs (AMD EPYC).", "r²SCAN+rVV10 relaxation of a slab, 5 runs (48 to 96 atoms): 30 to 1,073 s each on 16 vCPUs (AMD EPYC, Intel Xeon)."]}